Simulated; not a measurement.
{"what": "The passage of one Cu atom through monolayer 1H-MoS₂ with O in place of both S atoms of one column.", "series": ["Metals through monolayer 1H-MoS₂ with O in place of both S atoms of one column (the metal changes)", "Cu through openings in monolayer 1H-MoS₂ (the opening changes)"], "method": "Plane-wave PAW DFT in our DFT code, with a smooth cutoff about 540 eV, Gaussian smearing of 0.01 eV, a dipole correction and a search for lower electronic states at each minimum and top. Structures, and every value that names no other method, are from r²SCAN+rVV10 on Γ alone, at its own lattice constant. The values of HSE06+rVV10, rev-vdW-DF2, RPBE are single points at those structures, and not their own minima or saddles. HSE06's rVV10 has our DFT code's own fitted damping. RPBE has no dispersion. Each value under energies includes the change that r²SCAN+rVV10 gave on a Γ-centred 3×3 k-mesh. The periodic cell is neutral, with one guest, and the sheet free-standing, with no substrate, metal film or field. Energies are static, with no zero-point or thermal terms, and with collinear spin and no spin–orbit coupling.", "search": "The learned potential PET-MAD-S 1.6 proposed the structures: it dropped the atom on up to ten spots of each face (or of one, where they're alike) and put it at 16 random places in the sheet, all within 2.4 Å of the defect's middle, and relaxed 14 ways through, of which 3 had their minima relaxed in DFT. The minima and tops given here were then relaxed in r²SCAN+rVV10, with every atom free and the cell fixed, the tops by a climbing elastic band. The atom was also dropped into the widest channel in r²SCAN+rVV10 itself. The path is the lowest over all those hops, which may be joined through copies by symmetry. Hops that looked far lower than the highest weren't climbed. No path was tried on which the atom stays behind in place of one of the sheet's, so a lower route may exist. The landings and the path were chosen on the coarser k-mesh. In choosing the deepest minimum, one more within 0.15 eV of the lowest was also compared on the finer one.", "lab_check": "The barriers are unchecked, as we found no measured one for a metal's passage through a known opening. Against related measurements, mostly on supported sheets or bulk crystals, r²SCAN+rVV10 missed two of our marks. Taking a top under the free atom's energy plus 0.3 eV as passable, it gave 4 of 5 reported outcomes (3 of them inferred with DFT's help), but not the only one that was blocked, Au at bilayer silica. For K on graphene it gave a binding 46% (0.46 eV) stronger, and a height just over 7% lower, than those on graphite, against marks of 25% and 7%. It met our marks on 6 bond lengths in graphene's holes (1.2% off on average; 4 are EXAFS fits of N-doped carbon powders) and on adatoms' sites and magnetism (5 of 6 right, but not Co's site).", "known_errors": "The search can miss a lower path or minimum. A second one, with other random starts and twice the effort, moved 5 of 58 random cases' barriers by over 0.1 eV: one down by 0.4 eV (53%), and four up by 8 to 14%. Another learned potential led DFT to a barrier over 0.1 eV lower in 2 of 27 (by 4 to 5%), and to such a deeper minimum in 1 of 28 (by 7% of its binding). Cells about twice as large moved 10 barriers by 0.05 eV on average (1.5% of their mean, but 45% of the smallest), and their binding energies by up to 7%, though the cases that depend most on the k-mesh weren't among them. In 4 cases VASP, on the same structures, differed by up to 0.02 eV in the barrier (at most 8%) and up to 0.13 eV in the binding energy (29% of that one).", "definitions": "A minimum counts if the guest has pulled none of the sheet's atoms from its place and lies within 3.2 Å of the defect's axis, or else only where no other was found. A landing is the lowest such one that an atom dropped from that side relaxed into, which can lie within the sheet, or at which the proposed paths stopped at over 2.1 Å from the middle on that side, if the way from there has the same top. A barrier is the path's top over that landing, so it leaves out the energy to get away again afterwards. The binding energy is the free atom's and the empty sheet's, less that of the deepest minimum that counts, which needn't lie on the path. A height is over the sheet's middle plane, as that lies about the atom. The solid metal is fcc Cu.", "empty_sheet": {"cell": "Mo27S52O2", "unstrained_lattice_constant_A": 3.172, "faces_are_alike": true, "widest_straight_channel_radius_to_the_nuclei_A": 1.77, "cell_moment_muB": {"r²SCAN+rVV10": 0.0, "HSE06+rVV10": 0.0, "rev-vdW-DF2": 0.0, "RPBE": 0.0}, "highest_filled_and_lowest_empty_level_from_the_upper_vacuum_eV": {"r²SCAN+rVV10": [-6.11, -4.48], "HSE06+rVV10": [-6.43, -4.36]}, "about": "This is the lowest form that was found from starts near the plain cut. One whose atoms have hopped to other sites could be lower.", "largest_move_as_the_opening_relaxed_A": 0.16}, "free_atom_moment_muB": {"r²SCAN+rVV10": 1.0, "HSE06+rVV10": 1.0, "rev-vdW-DF2": 1.0, "RPBE": 1.0}, "energies": {"barrier_from_above_eV": {"r²SCAN+rVV10": 3.88, "HSE06+rVV10": 3.81, "rev-vdW-DF2": 3.94, "RPBE": 4.15}, "binding_energy_eV": {"r²SCAN+rVV10": 1.65, "HSE06+rVV10": 1.32, "rev-vdW-DF2": 1.22, "RPBE": 0.6}, "top_over_the_free_atom_eV": {"r²SCAN+rVV10": 2.23, "HSE06+rVV10": 2.49, "rev-vdW-DF2": 2.72, "RPBE": 3.55}, "deepest_minimum_over_the_solid_metal_eV": {"r²SCAN+rVV10": 2.49}, "top_over_the_solid_metal_eV": {"r²SCAN+rVV10": 6.37}, "deepest_minimum_over_an_adatom_on_the_perfect_sheet_eV": {"r²SCAN+rVV10": 0.13, "HSE06+rVV10": 0.05, "rev-vdW-DF2": 0.13, "RPBE": 0.18}, "top_over_an_adatom_on_the_perfect_sheet_eV": {"r²SCAN+rVV10": 4.01, "HSE06+rVV10": 3.86, "rev-vdW-DF2": 4.07, "RPBE": 4.33}}, "agreement": {"barrier_from_above": "The 4 functionals span 0.34 eV (9% of r²SCAN+rVV10's value), and agree on the sign.", "binding_energy": "The 4 functionals span 1.05 eV (64% of r²SCAN+rVV10's value), and agree on the sign.", "top_over_the_free_atom": "The 4 functionals span 1.32 eV (59% of r²SCAN+rVV10's value), and agree on the sign."}, "rates": {"about": "log₁₀ of the passages a second of an atom at the upper landing, by Arrhenius's law with an assumed, and not calculated, attempt frequency of 10¹³ per second. It leaves out getting away on the far side, and the atom's leaving by easier ways.", "at_100_C": {"r²SCAN+rVV10": -39.4, "HSE06+rVV10": -38.5, "rev-vdW-DF2": -40.2, "RPBE": -43.1, "spread_in_decades": 4.6}, "at_400_C": {"r²SCAN+rVV10": -16.0, "HSE06+rVV10": -15.5, "rev-vdW-DF2": -16.5, "RPBE": -18.1, "spread_in_decades": 2.5}}, "landing_from_above": {"height_A": 2.61, "nearest_neighbours_A": {"O": [2.04], "S": [2.24, 2.24], "Mo": [2.66]}, "guest_hirshfeld_moment_muB": 0.17, "guest_bader_charge_e": 0.58, "largest_move_of_a_sheet_atom_A": 0.06, "cell_moment_muB": {"r²SCAN+rVV10": 1.0, "HSE06+rVV10": 1.0, "rev-vdW-DF2": 1.0, "RPBE": 1.0}, "highest_filled_and_lowest_empty_level_from_the_upper_vacuum_eV": {"r²SCAN+rVV10": [-4.47, -4.29], "HSE06+rVV10": [-4.62, -4.12]}}, "top_of_the_path": {"height_A": -0.0, "nearest_neighbours_A": {"S": [2.19, 2.19, 2.5, 2.5], "Mo": [2.36, 2.47, 2.76, 2.86]}, "guest_hirshfeld_moment_muB": 0.07, "guest_bader_charge_e": 0.28, "sheet_bonds_opened": ["Mo–S from 2.40 to 3.96 Å", "Mo–S from 2.40 to 3.96 Å"], "sheet_bonds_made": ["Mo–S from 3.86 to 2.53 Å", "Mo–S from 3.86 to 2.53 Å"], "largest_move_of_a_sheet_atom_A": 1.36, "cell_moment_muB": {"r²SCAN+rVV10": 1.0, "HSE06+rVV10": 1.0, "rev-vdW-DF2": 1.0, "RPBE": 1.0}, "highest_filled_and_lowest_empty_level_from_the_upper_vacuum_eV": {"r²SCAN+rVV10": [-5.52, -5.1], "HSE06+rVV10": [-5.85, -4.96]}, "energy_of_bending_the_sheet_alone_eV": 6.34}, "lower_minimum_away_from_the_opening": {"under_the_deepest_that_counts_eV": 0.15, "height_A": 2.71, "from_the_axis_A": 3.64, "nearest_neighbours_A": {"S": [2.21, 2.21, 2.21], "Mo": [2.73]}}, "path": {"about": "From above to below, in r²SCAN+rVV10, without the finer mesh. Energies count from the landing from above, and the images' include the smearing's entropy.", "steps": [{"minimum_eV": 0.0, "height_A": 2.61, "nearest_neighbours_A": {"O": [2.04], "S": [2.24, 2.24], "Mo": [2.66]}}, {"hop": "climbed", "top_eV": 3.86, "images_height_A": [2.61, 3.02, 1.62, 0.75, -0.0, -0.75, -1.25, -2.07, -2.91], "images_eV": [0.0, 0.2, 1.34, 3.55, 3.86, 3.55, 2.41, 0.72, 0.11], "images_cell_moment_muB": [1.0, 1.0, 1.0, 1.0, 1.0, 1.0, 1.0, 1.0, 1.0]}, {"minimum_eV": 0.11, "height_A": -2.91, "nearest_neighbours_A": {"S": [2.25, 2.27, 2.28]}}, {"hop": "not climbed, as it looked far lower than the highest"}, {"minimum_eV": 0.0, "height_A": -2.61, "nearest_neighbours_A": {"O": [2.04], "S": [2.24, 2.24], "Mo": [2.66]}}], "crosses_this_far_from_the_axis_A": 2.8, "higher_paths_tops_eV": [4.22]}, "structures": {"about": "Cartesian positions in Å, from r²SCAN+rVV10, of the guest and of 24 of the sheet's atoms about its way.", "cell": [[14.276, 8.242, 0.0], [-14.276, 8.242, 0.0], [0.0, 0.0, 17.0]], "empty": ["Mo 1.46 0.84 0.00", "S 3.10 0.01 1.55", "S 3.10 0.01 -1.55", "S -4.75 2.74 1.56", "S -4.75 2.74 -1.56", "Mo -1.46 0.84 0.00", "O 0.00 0.00 1.17", "O 0.00 0.00 -1.17", "Mo -3.16 3.63 0.00", "S -1.56 2.68 1.55", "S -1.56 2.68 -1.55", "Mo 0.00 3.63 0.00", "S 1.56 2.68 1.55", "S 1.56 2.68 -1.55", "S 0.00 5.47 -1.56", "Mo -3.14 -1.81 0.00", "S -1.54 -2.69 1.55", "S -1.54 -2.69 -1.55", "Mo 0.00 -1.69 0.00", "S 1.54 -2.69 1.55", "S 1.54 -2.69 -1.55", "Mo -4.72 0.92 0.00", "S -3.10 0.01 1.55", "S -3.10 0.01 -1.55"], "landing_from_above": ["Cu -1.28 0.74 2.62", "Mo 1.49 0.85 0.00", "S 3.11 0.01 1.55", "S 3.11 0.01 -1.55", "S -4.77 2.75 1.57", "S -4.76 2.75 -1.55", "Mo -1.47 0.85 -0.04", "O 0.01 -0.01 1.23", "O 0.02 -0.01 -1.14", "Mo -3.19 3.64 0.00", "S -1.54 2.72 1.59", "S -1.58 2.69 -1.55", "Mo 0.02 3.63 -0.01", "S 1.58 2.68 1.55", "S 1.57 2.67 -1.56", "S 0.00 5.47 -1.56", "Mo -3.14 -1.83 -0.01", "S -1.54 -2.71 1.55", "S -1.53 -2.70 -1.56", "Mo 0.01 -1.72 0.01", "S 1.54 -2.70 1.56", "S 1.54 -2.70 -1.55", "Mo -4.75 0.94 0.00", "S -3.13 -0.02 1.59", "S -3.12 0.02 -1.55"], "top_of_the_path": ["Cu -2.16 1.71 0.00", "Mo 1.53 0.71 0.00", "S 3.18 -0.04 1.55", "S 3.18 -0.04 -1.55", "S -4.79 2.83 1.55", "S -4.79 2.83 -1.55", "Mo -1.35 -0.51 0.00", "O 0.29 -0.33 1.20", "O 0.29 -0.33 -1.20", "Mo -3.25 3.92 0.00", "S -1.70 3.07 1.66", "S -1.70 3.07 -1.66", "Mo -0.10 3.71 0.00", "S 1.44 2.61 1.52", "S 1.44 2.61 -1.52", "S -0.03 5.55 -1.54", "Mo -3.45 -1.89 0.00", "S -1.51 -2.54 1.49", "S -1.51 -2.54 -1.49", "Mo 0.48 -2.02 0.00", "S 1.84 -2.89 1.66", "S 1.84 -2.89 -1.66", "Mo -4.82 0.97 0.00", "S -3.16 0.01 1.54", "S -3.16 0.01 -1.54"]}, "run_times": ["relaxation with r²SCAN+rVV10 in our DFT code (3 atoms): 6 s on 8 vCPUs (AMD EPYC).", "starting structures, relaxed by the learned potential PET-MAD-S 1.6 (81 atoms): 46 s on 4 vCPUs (AMD EPYC).", "r²SCAN+rVV10 relaxations in our DFT code, with searches for lower electronic states, 10 runs (81 to 82 atoms): 117 to 192 s each on 16 vCPUs (AMD EPYC).", "a search for resting places and paths, by the learned potential PET-MAD-S 1.6 (82 atoms): 785 s on 8 vCPUs (Intel Xeon).", "r²SCAN+rVV10 climbing elastic band in our DFT code, with a search for lower electronic states at its top, 3 runs (82 atoms): 991 to 1,263 s each on 16 vCPUs (AMD EPYC).", "single points in our DFT code, with searches for lower electronic states, by r²SCAN+rVV10, rev-vdW-DF2, RPBE, 5 runs (1 to 82 atoms): 39 to 721 s each on 16 vCPUs (AMD EPYC).", "HSE06+rVV10 single point in our DFT code, started from r²SCAN+rVV10's, with searches for lower electronic states, 4 runs (1 to 82 atoms): 24 to 44 s each on one H200.", "single points in our DFT code, with searches for lower electronic states, by r²SCAN+rVV10 (81 atoms): 211 s on 16 vCPUs (AMD EPYC).", "r²SCAN+rVV10 relaxation of the solid metal in our DFT code (1 atoms): 9 s on 8 vCPUs (AMD EPYC)."]}